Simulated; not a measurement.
{"formula": "Sr2PtGa", "space_group": "R3m", "property": "one free layer's structure and bands, and the energy to peel it off the crystal", "method": {"name": "r²SCAN+rVV10", "program": "dft", "known_error": "In our tests its exfoliation energies lay within the wide scatter of measurements for three crystals and 35% under the one measurement for a fourth, and of gapless layers only graphene has been compared, whose work function it put 0.3 eV too low."}, "notes": ["The layer's values leave out spin–orbit coupling.", "The layer was relaxed with about 14 Å of vacuum between its images, keeping its symmetry, and wasn't tested for distortions or unstable vibrations. Its cell is converged to about 0.3% by its stress, with any steps made between relaxations in fixed cells.", "The space group and the ground state are the bulk crystal's, as are the sizes of the errors in the later notes, though their warnings about the method hold for the layer too."], "caution": "Some of these results are doubtful; see the notes after them.", "structure": {"free_layer": {"layer_group_in_its_standard_setting": "p-6m2", "cell": {"a": 4.44, "b": 4.44, "gamma": 120.0}, "columns": ["element", "x", "y", "height_Å"], "atoms": [["Sr", 0.0, 0.0, -1.923], ["Sr", 0.0, 0.0, 1.923], ["Pt", 0.3333, 0.6667, 0.0], ["Ga", 0.6667, 0.3333, 0.0]], "relaxed_in": "r²SCAN+rVV10"}, "bulk_crystal": {"cell": {"a": 4.386, "c": 23.987}, "sites": [["Sr", "3a", 0, 0, 0], ["Sr", "3a", 0, 0, 0.1687], ["Pt", "3a", 0, 0, 0.4176], ["Ga", "3a", 0, 0, 0.751]], "relaxed_in": "r²SCAN+rVV10", "starting_structure": "a calculated one from the Alexandria database"}}, "values": {"exfoliation_energy_meV_per_Å2": 40.2, "exfoliation_energy_meV_per_atom": 167, "layer_band_gap_eV": 0.0, "layer_states_at_fermi_level_per_eV_per_atom": 1.0, "layer_work_function_eV": 2.83, "layer_magnetic_order": "none", "layer_thickness_between_outermost_nuclei_Å": 3.85, "layer_strain_when_freed_percent": 1.2, "layer_spacing_in_the_crystal_Å": 8.0, "shortest_contact_between_layers_Å": 4.69}, "ground_state": {"method": "r²SCAN+rVV10", "program": "dft", "energy_above_hull_meV_per_atom": 22, "magnetic_order": "none"}, "notes_on_the_results": {"notes": ["Those differ slightly, which adds to the error of any difference between the runs, and can by itself fail a check.", "The shortest contact between the crystal's layers is Sr–Sr, which may be partly a chemical bond, unlike those in the van der Waals crystals of our tests."]}, "run_times": {"this_property": ["r²SCAN+rVV10 single point (4 atoms, 1,521 k-points): 43 s on 4 vCPUs (AMD EPYC).", "r²SCAN+rVV10 single point (4 atoms, 1,521 k-points): 28 s on 16 vCPUs (AMD EPYC).", "r²SCAN+rVV10 single point, 4 runs (4 atoms, 169 k-points, cell with vacuum): from 23 s to 4.3 min (spin-polarised) on 4 vCPUs (AMD EPYC), summing to 8.7 min.", "r²SCAN+rVV10 relaxation in a fixed cell, 3 runs (4 atoms, 169 k-points, cell with vacuum, 4 steps): 62 to 68 s each on 4 vCPUs (AMD EPYC), summing to 3.2 min.", "r²SCAN+rVV10 single point with band energies (4 atoms, 169 k-points, bands at 90 k-points, cell with vacuum): 46 s on 4 vCPUs (AMD EPYC).", "Together these used 61 vCPU-minutes."]}}